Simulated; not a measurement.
{"formula": "Ba2C", "space_group": "P4/mmm", "property": "magnetic ground state among collinear orders", "method": {"name": "r²SCAN", "program": "dft", "known_error": "On metals with no moment on V to Ni or in an f shell in our tests, it told rightly whether a magnet has a net moment or is an antiferromagnet in 4 of 7, gave moments to 7 of 18 that have no magnetic order, and made weak magnets' moments several times too large. Its competing phases and elements may have used any of our builds. Put on one zero, their energies agreed within 0.13 meV per atom in nine of ten, but about one magnetic run in fifty ended in another state."}, "notes": ["The moments are spins alone, and a site's is that within a sphere whose radius is about 0.4 of its atom's shortest bond.", "A label such as Ba1 counts that element's sites, in the structure's order."], "caution": "Some of these results are doubtful; see the notes after them.", "values": {"magnetic_order": "ferromagnetic", "kind_of_order_is_decided_in_this_method": false, "net_moment_μB_per_formula_unit": 0.5, "magnetisation_T": 0.044, "site_moments_μB": {"Ba1": 0.07, "Ba2": -0.08, "Ba3": 0.04}, "spin_polarisation_at_fermi_level_percent": -15, "list_of_orders": [{"order": "parallel spins", "energy_meV_per_magnetic_atom": 0}, {"order": "no moments", "energy_meV_per_magnetic_atom": 40}]}, "structure": {"cell": {"a": 4.315, "c": 14.132}, "sites": [["Ba", "1a", 0, 0, 0], ["Ba", "1b", 0, 0, 0.5], ["Ba", "2h", 0.5, 0.5, 0.2447], ["C", "2h", 0.5, 0.5, 0.045]], "relaxed_in": "r²SCAN", "starting_structure": "a calculated one from the Open Quantum Materials Database"}, "ground_state": {"method": "r²SCAN", "program": "dft", "energy_above_hull_meV_per_atom": 39}, "notes_on_the_results": {"notes": ["A rougher run with slight opposed spins ended close enough in energy to parallel spins that those may not be the lowest, so the kind of order isn't decided.", "By their coarse meshes of k-points, the list's energies can be several meV off.", "The polarisation is averaged over about 0.1 eV, and is negative since it favours the minority spin.", "DFT often gives a metal weak moments that the real one lacks, so this one's may not be real.", "This is the lowest state found from seven collinear starts. The list's distances and energies, per Ba, are from rougher runs with fewer k-points, on the structure relaxed from parallel spins. With the two compared states relaxed and with the full k-points, the best other state lies 42 meV per Ba higher. Most of the moment lies outside the spheres of the atoms that count as magnetic, so these energies aren't couplings between those atoms' spins. One rougher run, whose opposed spins are slight within the atomic spheres, ended 9.1 meV per Ba above parallel spins, and isn't counted among the other states. So parallel spins may lead by less or not at all."]}}